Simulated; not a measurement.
{"reaction": "[TaF₃(OH)₂(H₂O)] + HF ⇌ [TaF₄(OH)(H₂O)] + H₂O", "what": "Exchange of hydroxide, oxide or water for HF, to give Ta(V) with 4 × fluoride, at a net charge of 0", "ligand": {"name": "fluoride", "as_a_neutral_molecule": "HF", "SMILES_without_its_movable_protons,_and_with_its_donors_numbered": "[F-:1]"}, "about": "An equilibrium in water at 25 °C and infinite dilution, of the sort that decides what wet etches, cleans and polishes dissolve and keep in solution. A complex here has one central atom, and is given in its lowest form found, with whatever number of bound waters that has. Ions and ligands are crossed to fill series, so many of these species would really precipitate, polymerise or react further, or form too slowly to be seen, and none of that is considered.", "series": ["Exchange of hydroxide, oxide or water for HF, to give M(V) with 4 × fluoride, at a net charge of 0", "Exchange of hydroxide, oxide or water for L, with a charge of 0, to give Ta(V) with 4 × L, at a net charge of 0", "Exchange of hydroxide, oxide or water for HF, to give Ta(V) with n × fluoride, at a net charge of 0", "Exchange of hydroxide, oxide or water for HF, to give Ta(V) with 4 × fluoride, at a net charge of q"], "method": {"solvent": "There are two models of the water, both inside a continuum. The fuller one gives each solute 12 explicit outer waters, beyond any that are bound to its centre. The other has no outer waters. The continuum has no hydrogen bonds, and hydrates small or highly charged ions too weakly, so without outer waters a reaction that neutralises charge is often too favourable by many powers of ten.", "structures": "The learned potential OrbMol-v2, with a cheap continuum and corrections from DFT, searched the number of bound waters, the donors, the protons' places, the shape and the conformation. The lowest forms were then relaxed in B3LYP-D4 by PySCF, in C-PCM water with SMD's radii, with def2-SVP on H to F, def2-TZVP on heavier atoms (less the main groups' f functions), and diffuse functions on N, chalcogens and halogens. They were ranked by their free energy in ωB97M-V, the main method, less 8 kJ/mol for each bound water, which is our estimate of its gain from outer waters. The lowest was given outer waters, as were any close second and any likely form with one or two more bound waters, which may last only among outer ones. The lowest of those was then taken, by that method and the potential's vibrations, or by DFT's own where those were in doubt. It's used in every method. The model with no outer waters uses the form from which that cluster was begun, which needn't be its own lowest. Except under its clusters, a species is described below as it is with no outer waters.", "outer_waters": "The learned potential searched about 250 arrangements of the outer waters on that form, and B3LYP-D4 relaxed the whole of the likeliest cluster in which the solute keeps its protons and ligands. Its vibrations are from one-sided differences of DFT's forces, less the potential's estimate of their anharmonic error. A solute X has the chemical potential of X(H₂O)₁₂, less that of (H₂O)₁₂ at a twelfth of the liquid's concentration. One minimum so stands for the liquid's many arrangements. Bound waters may come off as it relaxes, which leaves more than 12 outer ones, and those further ones are subtracted at water's own chemical potential. The solute's conformation isn't searched again among the waters, so it may keep an inner hydrogen bond that they would really open. A free ligand, or an ion with only water's ligands, usually has the mean of two or three independent searches. Any CCSD(T) value with outer waters is ωB97M-V's, plus what CCSD(T) changes in the reaction without them, in which each proton is for this counted as H₃O⁺ less H₂O. There is none if a species has another form among the waters.", "free_energies": "All methods share the terms for nuclear motion: a rigid rotor with B3LYP-D4's unscaled harmonic vibrations, from differences of its forces, with Grimme's free-rotor entropy for modes under about 100 cm⁻¹. Small imaginary wavenumbers, which waters' nearly free turns often give, count as real. The terms include the spin's multiplicity and the symmetry number, which for a complex and its clusters is that of its donors on the nearest ideal polyhedron, halved if it's chiral and its ligand isn't. A linear complex has the whole molecule's, if that is larger. Other forms, conformers and orbital degeneracy aren't counted. Solutes are at 1 mol/L, and water is the pure liquid.", "stand_ins": "So it searched again, with a closed-shell element standing in for the centre, for the outer waters of [TaF₃(OH)₂(H₂O)], and for the outer waters of [TaF₄(OH)(H₂O)]. DFT relaxed both results with the real element, and the second was taken if it was clearly lower or a new form.", "energies": "Final energies are single points by PySCF, in the def2-TZVPD basis with density fitting, in SMD's continuum of water at 25 °C, with SMD18's radii for Br and I and at least 2 Å for each metal. Elements past Kr have def2's scalar-relativistic core potentials, and there is no other relativity, no spin–orbit coupling and no counterpoise correction. The second continuum is C-PCM, with 1.2 times the van der Waals radii (1.32 Å for H, and at least 2.4 Å for metals) and no surface tensions. The values in a vacuum are on the same structures. There most ions with two or more negative charges don't bind their last electrons, which only the basis holds in. CCSD(T) is a composite estimate of its basis limit in a vacuum, with ωB97M-V's solvation energy added: Hartree–Fock in quadruple zeta, MP2's correlation extrapolated from triple and quadruple zeta (both by PySCF), and Psi4's DLPNO-CCSD(T) less its local MP2 in triple zeta, with its normal cut-offs, but for a tight one on pairs and looser ones on triples. The bases are jun-cc-pV(n+d)Z for H, B to F and Al to Cl, cc-pwCVnZ for the d block, and aug-cc-pwCVnZ less its highest diffuse shell for the heavier p block, with core potentials from Cu on. The d block's outer cores and the heavier p block's d shells are correlated, and other cores are frozen. On 14 small reactions of ours, the local approximation was 0.014 eV (0.6% of their mean size) from canonical CCSD(T) on average, and at most 0.04 eV (3%), and bound every complex a little too weakly. The local approximation can err more for a metal's oxo ions than for other species. On seven such reactions it was within 0.04 eV of canonical CCSD(T) for four, and off by 1.0, 2.2 and 2.3 powers of ten for the rest, the last being for HMnO₄'s pKa with no outer waters, which it puts at −2.0 against the canonical −4.3 (about 50% off).", "water": "With outer waters, a water molecule's chemical potential is the step from (H₂O)₁₂ to (H₂O)₁₃, by the means of about 16 searches of each. Without them, it's that of one molecule in the continuum, at 55.34 mol/L.", "properties": "Charges, spins and Wiberg's bond orders are of ωB97M-V's orbitals in SMD, in intrinsic atomic orbitals that are built on the free atoms' Hartree–Fock orbitals. The frontier levels are that calculation's too, where the lowest empty one is often a diffuse state, and the dipole is about the centre of mass.", "tests": "Of 464 species that were searched again with twice the starts, 13 came out over 14 kJ/mol lower with outer waters, which is 2.5 powers of ten in a constant, and 13 as much higher. The largest fall was 25 kJ/mol. Of 925 searches of outer waters on ions that had several, 1 ended over 25 kJ/mol above their middle one, or the lower of two. Such a stray is left out, but wouldn't be noticed in a complex with a ligand, which nearly always has only one. In 189 reactions with no outer waters, ωB97M-V/def2-QZVPPD was 2.9 kJ/mol from the main method on average (4.2% of their free energies' mean size). In 189 reactions with no outer waters, ωB97M-V by Psi4 was 0.9 kJ/mol from the main method on average (1.3% of their free energies' mean size).", "runs": "The runs below include those on rival forms, whose warnings needn't apply to the forms that are used."}, "results": [{"model": "with 12 outer waters", "equation": "[TaF₃(OH)₂(H₂O)] + HF ⇌ [TaF₄(OH)(H₂O)] + H₂O", "known_error": "We found too few measured constants of this sort to check it. As a rough guide, this is the check of our binding constants. Against 553 binding constants that were measured, or follow from measured constants, ωB97M-V's values with 12 outer waters were 2.5 powers of ten off on average (50% of their mean size), with a mean error of +1.8.", "scatter": "Independent searches of one solute's outer waters scatter by about 6 kJ/mol, which here is a standard deviation of about 1.5 in the value.", "log₁₀ K of exchange": {"ωB97M-V": 4.7, "PBE0-D3(BJ)": 4.4, "r²SCAN-D4": 4.2, "CCSD(T)": 4.7}, "agreement": "The 4 methods agree in sign, and span 0.5, or 11% of ωB97M-V's value. They share the structures and the model of the water, whose errors aren't in that spread."}, {"model": "with no outer waters", "equation": "[TaF₃(OH)₂(H₂O)] + HF ⇌ [TaF₄(OH)(H₂O)] + H₂O", "known_error": "We found too few measured constants of this sort to check it. As a rough guide, this is the check of our binding constants. Against 553 binding constants that were measured, or follow from measured constants, ωB97M-V's values with no outer waters were 9.3 powers of ten off on average (185% of their mean size), with a mean error of +9.3.", "log₁₀ K of exchange": {"ωB97M-V": 8.5, "PBE0-D3(BJ)": 8.2, "r²SCAN-D4": 8.9, "LC-ωPBE-D3(BJ)": 8.9, "CCSD(T)": 8.4}, "agreement": "The 5 methods agree in sign, and span 0.7, or 8% of ωB97M-V's value. They share the structures and the model of the water, whose errors aren't in that spread.", "in_another_continuum": {"ωB97M-V in C-PCM": 7.9}}], "free_energy's_parts_kJ_per_mol": {"ωB97M-V energy in a vacuum": -83.7, "ωB97M-V SMD solvation": 22.5, "B3LYP-D4 nuclear motion, with spin and symmetry": 12.7, "total with no outer waters": -48.5, "ωB97M-V change to the model with outer waters": 21.5, "total with 12 outer waters": -27.0}, "species": [{"species": "[TaF₃(OH)₂(H₂O)]", "spin": "singlet", "coordination_number": 6, "shape": "octahedral", "opposite_each_other": ["F and H₂O", "F and OH", "F and OH"], "bonds_to_the_centre": [{"donor": "F", "B3LYP-D4_lengths_Å": [1.912, 1.95, 1.955], "ωB97M-V_bond_orders": [0.74, 0.64, 0.64]}, {"donor": "OH", "B3LYP-D4_lengths_Å": [1.873, 1.928], "ωB97M-V_bond_orders": [1.06, 0.91]}, {"donor": "H₂O", "B3LYP-D4_lengths_Å": [2.214], "ωB97M-V_bond_orders": [0.35]}], "ωB97M-V_charges_e": {"Ta": 2.12, "F, on average": -0.55, "OH, on average": -0.35, "H₂O": 0.22}, "most_positive_proton": {"on": "O", "ωB97M-V_charge_e": 0.453, "B3LYP-D4_bond_length_Å": 0.973}, "ωB97M-V_levels_eV": {"highest filled": -11.774, "lowest empty": 0.682}, "ωB97M-V_dipole_D": 12.06, "ωB97M-V_SMD_solvation_energy_kJ_per_mol": -121.5, "CCSD_T1_diagnostic": 0.0178, "B3LYP-D4_zero_point_energy_kJ_per_mol": 146.2, "symmetry_number": 1, "searched": {"relaxations by the learned potential": 352, "constitutions ranked by DFT": 18, "forms that DFT began to relax": 10}, "other_forms": [{"form": "[TaOF₃(H₂O)₂]", "spin": "singlet", "shape": "octahedral", "donors": {"F": 3, "O": 1, "H₂O": 2}, "free_energy_above_it_with_no_outer_waters_kJ_per_mol": {"ωB97M-V": 3.4, "PBE0-D3(BJ)": 2.4, "r²SCAN-D4": 3.9, "LC-ωPBE-D3(BJ)": 6.6}}], "forms_compared_with_outer_waters": {"about": "Each is from its own search, and as DFT left it. Their free energies are by ωB97M-V and the learned potential's vibrations, and are unsure by about 10 kJ/mol. ", "forms": [{"form": "[TaF₃(OH)₂(H₂O)]", "spin": "singlet", "shape": "octahedral", "donors": {"F": 3, "OH": 2, "H₂O": 1}, "free_energy_kJ_per_mol": 0}, {"form": "[TaOF₃(H₂O)₂]", "spin": "singlet", "shape": "octahedral", "donors": {"F": 3, "O": 1, "H₂O": 2}, "free_energy_kJ_per_mol": 0}, {"form": "[TaF₃(OH)₂(H₂O)₂]", "spin": "singlet", "shape": "capped octahedral", "donors": {"F": 3, "OH": 2, "H₂O": 2}, "free_energy_kJ_per_mol": 26}]}, "its_clusters_with_outer_waters": [{"hydrogen_bonds_given_to_the_outer_waters": 4, "hydrogen_bonds_taken_from_them": 3, "ωB97M-V_charge_on_them_e": 0.28, "B3LYP-D4_bonds_to_the_centre_Å": {"F": [1.932, 1.96, 1.997], "OH": [1.876, 1.936], "H₂O": [2.12]}, "ωB97M-V_chemical_potential_less_that_with_no_outer_waters_kJ_per_mol": -17.6}]}, {"species": "HF", "spin": "singlet", "most_positive_proton": {"on": "F", "ωB97M-V_charge_e": 0.511, "B3LYP-D4_bond_length_Å": 0.936}, "ωB97M-V_most_negative_donor's_charge_e": -0.51, "ωB97M-V_levels_eV": {"highest filled": -14.327, "lowest empty": 2.126}, "ωB97M-V_dipole_D": 2.17, "ωB97M-V_SMD_solvation_energy_kJ_per_mol": -17.9, "CCSD_T1_diagnostic": 0.01, "B3LYP-D4_zero_point_energy_kJ_per_mol": 23.4, "symmetry_number": 1, "searched": {"relaxations by the learned potential": 88, "constitutions ranked by DFT": 1, "forms that DFT began to relax": 1}, "its_clusters_with_outer_waters": [{"hydrogen_bonds_given_to_the_outer_waters": 1, "hydrogen_bonds_taken_from_them": 2, "ωB97M-V_charge_on_them_e": 0.17, "ωB97M-V_chemical_potential_less_that_with_no_outer_waters_kJ_per_mol": -12.1}, {"hydrogen_bonds_given_to_the_outer_waters": 1, "hydrogen_bonds_taken_from_them": 1, "ωB97M-V_charge_on_them_e": 0.16, "ωB97M-V_chemical_potential_less_that_with_no_outer_waters_kJ_per_mol": -9.1}, {"hydrogen_bonds_given_to_the_outer_waters": 1, "hydrogen_bonds_taken_from_them": 2, "ωB97M-V_charge_on_them_e": 0.17, "ωB97M-V_chemical_potential_less_that_with_no_outer_waters_kJ_per_mol": -8.6}]}, {"species": "[TaF₄(OH)(H₂O)]", "spin": "singlet", "coordination_number": 6, "shape": "octahedral", "opposite_each_other": ["F and F", "F and F", "H₂O and OH"], "bonds_to_the_centre": [{"donor": "F", "B3LYP-D4_lengths_Å": [1.922, 1.922, 1.928, 1.929], "ωB97M-V_bond_orders": [0.71, 0.71, 0.7, 0.69]}, {"donor": "OH", "B3LYP-D4_lengths_Å": [1.84], "ωB97M-V_bond_orders": [1.16]}, {"donor": "H₂O", "B3LYP-D4_lengths_Å": [2.228], "ωB97M-V_bond_orders": [0.33]}], "ωB97M-V_charges_e": {"Ta": 2.17, "F, on average": -0.54, "OH": -0.23, "H₂O": 0.21}, "most_positive_proton": {"on": "O", "ωB97M-V_charge_e": 0.454, "B3LYP-D4_bond_length_Å": 0.973}, "ωB97M-V_levels_eV": {"highest filled": -12.586, "lowest empty": 0.75}, "ωB97M-V_dipole_D": 2.38, "ωB97M-V_SMD_solvation_energy_kJ_per_mol": -86.1, "CCSD_T1_diagnostic": 0.0175, "B3LYP-D4_zero_point_energy_kJ_per_mol": 117.1, "symmetry_number": 4, "searched": {"relaxations by the learned potential": 352, "constitutions ranked by DFT": 14, "forms that DFT began to relax": 9}, "other_forms": [{"form": "[TaF₄(OH)(H₂O)₂]", "spin": "singlet", "shape": "capped trigonal prismatic", "donors": {"F": 4, "H₂O": 2, "OH": 1}, "free_energy_above_it_with_no_outer_waters_kJ_per_mol": {"ωB97M-V": 24.1, "PBE0-D3(BJ)": 27.8, "r²SCAN-D4": 18.9, "LC-ωPBE-D3(BJ)": 32.4}}], "B3LYP-D4_harmonic_wavenumbers_cm⁻¹": "60 116 130 135 176 183 187 218 233 256 283 290 305 358 558 559 568 612 620 770 1576 3728 3800 3856", "B3LYP-D4_atoms_Å": "Ta 0.000 0.000 0.000; F -0.685 0.467 1.741; F -1.813 -0.143 -0.622; F 1.664 -0.489 0.828; F 0.584 -0.864 -1.623; O 0.399 1.713 -0.540; O -0.480 -2.076 0.652; H 0.606 2.603 -0.850; H 0.225 -2.714 0.859; H -1.208 -2.575 0.245", "forms_compared_with_outer_waters": {"about": "Each is from its own search, and as DFT left it. Their free energies are by ωB97M-V and the learned potential's vibrations, and are unsure by about 10 kJ/mol. ", "forms": [{"form": "[TaF₄(OH)(H₂O)]", "spin": "singlet", "shape": "octahedral", "donors": {"F": 4, "OH": 1, "H₂O": 1}, "free_energy_kJ_per_mol": 0}, {"form": "[TaF₄(OH)(H₂O)₂]", "spin": "singlet", "shape": "capped octahedral", "donors": {"F": 4, "OH": 1, "H₂O": 2}, "free_energy_kJ_per_mol": 23}]}, "its_clusters_with_outer_waters": [{"hydrogen_bonds_given_to_the_outer_waters": 3, "hydrogen_bonds_taken_from_them": 3, "ωB97M-V_charge_on_them_e": 0.3, "B3LYP-D4_bonds_to_the_centre_Å": {"F": [1.92, 1.927, 1.941, 1.99], "OH": [1.846], "H₂O": [2.149]}, "ωB97M-V_chemical_potential_less_that_with_no_outer_waters_kJ_per_mol": -15.0}], "the_first_cluster's_B3LYP-D4_atoms_Å": "Ta 0.000 0.000 0.000; F -1.920 0.166 0.021; F -0.065 -0.451 -1.865; F 0.025 0.234 1.976; F 1.822 -0.664 0.079; O 0.408 1.792 -0.175; O -0.453 -2.025 0.560; H 0.637 2.611 0.436; H 0.166 -2.496 1.210; H -1.395 -2.254 0.888; O -2.657 -1.329 3.958; H -3.373 -1.444 4.601; H -2.588 -0.358 3.802; O 1.022 -3.219 2.354; H 1.916 -2.794 2.346; H 0.593 -2.920 3.198; O -2.168 1.320 3.227; H -1.394 0.967 2.741; H -2.841 1.461 2.542; O 3.354 -1.759 2.232; H 3.119 -1.411 1.354; H 3.061 -1.042 2.839; O 0.204 -5.709 1.610; H 0.599 -4.855 1.915; H 0.591 -6.389 2.182; O -0.198 -2.383 4.632; H -1.076 -1.979 4.424; H 0.322 -1.664 5.022; O 2.208 0.362 3.652; H 2.001 0.303 4.597; H 1.347 0.314 3.189; O -2.771 -2.647 1.503; H -2.798 -2.205 2.383; H -2.711 -3.617 1.695; O -2.494 -5.341 1.915; H -1.522 -5.522 1.846; H -2.737 -5.615 2.812; O -1.010 3.896 3.240; H -1.444 3.018 3.336; H -0.660 4.100 4.121; O 3.196 2.736 2.627; H 2.893 1.910 3.074; H 3.526 3.304 3.339; O 0.980 3.697 1.354; H 0.273 3.775 2.043; H 1.791 3.396 1.841"}], "run_times": ["a search by a learned potential (OrbMol-v2, with a cheap continuum), with single points by B3LYP-D4 in C-PCM water in PySCF, 4 runs (2 to 16 atoms): 18 to 146 s each on 8 vCPUs (AMD EPYC).", "relaxation of the likeliest forms by B3LYP-D4 in C-PCM water, in PySCF, 3 runs (13 to 14 atoms): 82 to 400 s each on 8 vCPUs (AMD EPYC, Intel Xeon).", "a search by a learned potential (OrbMol-v2, with a cheap continuum), with single points and forces by B3LYP-D4 in C-PCM water in PySCF, 2 runs (14 to 16 atoms): 247 to 267 s each on 8 vCPUs (AMD EPYC).", "relaxation of the likeliest forms by B3LYP-D4 in C-PCM water, in PySCF, 2 runs (2 to 3 atoms): 16 to 17 s each on 4 vCPUs (AMD EPYC).", "vibrations by B3LYP-D4 in C-PCM water, in PySCF, 5 runs (2 to 11 atoms): 5 to 491 s each on 4 vCPUs (AMD EPYC).", "def2-TZVPD single points in PySCF, in four functionals in SMD water, and in ωB97M-V also in C-PCM and a vacuum, 11 runs (2 to 14 atoms): 9 to 417 s each on 4 vCPUs (AMD EPYC).", "a search for forms with more bound waters by a learned potential (OrbMol-v2, with a cheap continuum), with single points by B3LYP-D4 in C-PCM water in PySCF, 2 runs (13 to 14 atoms): 31 to 32 s each on 8 vCPUs (AMD EPYC).", "a search of outer waters by a learned potential (OrbMol-v2, with a cheap continuum), 8 runs (38 to 50 atoms): 374 to 1,175 s each on 32 vCPUs (AMD EPYC, Intel Xeon).", "relaxation with outer waters by B3LYP-D4 in C-PCM water, in PySCF, 13 runs (38 to 50 atoms): 313 to 1,307 s each on 16 vCPUs (AMD EPYC, Intel Xeon).", "a search of outer waters by a learned potential (OrbMol-v2, with a cheap continuum), with a closed-shell stand-in for the centre, 5 runs (46 to 50 atoms): 638 to 1,282 s each on 32 vCPUs (AMD EPYC, Intel Xeon).", "def2-TZVPD single points in PySCF, in three functionals in SMD water, 5 runs (46 to 50 atoms): 858 to 1,174 s each on 16 vCPUs (AMD EPYC, Intel Xeon).", "vibrations with outer waters by B3LYP-D4 in C-PCM water, in PySCF, 7 runs (38 to 47 atoms): 856 to 1,529 s each on 32 vCPUs (AMD EPYC).", "def2-TZVPD single points in PySCF, in three functionals in SMD water, 3 runs (38 atoms): 551 to 857 s each on 8 vCPUs (AMD EPYC, Intel Xeon).", "vibrations by B3LYP-D4 in C-PCM water, in PySCF (13 atoms): 183 s on 16 vCPUs (AMD EPYC)."]}